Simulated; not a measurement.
{"fragment": "MoBr2", "formula": "MoBr2", "covered_by": "Si*, 24 in the cell, or 17.7 a nm²", "face": "Mo₃Si(110)", "about": "Part of a network of reactions for the thermal atomic layer deposition of Mo3Si on itself. The slab was cut from the crystal at rev-vdW-DF2's lattice (a = 4.891 Å), and is 6.7 Å thick, with its lowest 44% of atoms held and Si outermost. In rev-vdW-DF2 it had the lowest surface energy of 15 endings of 5 low-index faces that aren't polar, each in its smallest cell, at chemical potentials midway between those of the film's equilibria with its two neighbouring solids. In rev-vdW-DF2's tests of this slab with Cl, CO and an adatom, a finer k-mesh than the energies' moved an energy of adsorption by up to 0.008 eV (0.5%), a wider cell (where the site was the same) by 0.005 eV (0.3%), and more held layers by 0.05 eV (3.1%), where the percentages are of those energies' mean size.", "method": "Plane-wave PAW DFT in our DFT code. rev-vdW-DF2 made the structures and vibrations, from starts that learned potentials proposed, and r²SCAN+rVV10, optB88-vdW and RPBE are single points on those structures. optB88-vdW is close kin to rev-vdW-DF2, so their agreement shows little. RPBE has no dispersion, so it binds large fragments too weakly, to the slab and to each other. A star marks what is adsorbed. Energies are electronic, with no zero-point energy unless they say so. PET-MAD ran with D3 dispersion. The slab is Mo48Si24, with its lowest 32 atoms held, in a cell of 1.35 nm² by 25 Å, with a dipole correction. Its k-mesh is 2×2 shifted for structures and 3×3 shifted for energies, which are extrapolated from a Gaussian smearing of 0.2 eV. Each energy had a search for lower electronic states. rev-vdW-DF2's also tested for a magnet, and the other methods have spin only where it found one. In a bond or a structure the slab's atoms are marked (s) and the layer's (l), and z is from the slab's highest atom under the layer alone. Atoms count as bonded within 1.22 times the sum of their covalent radii plus 0.1 Å, and hollows of different stacking aren't told apart. Wavenumbers are with the slab held still, so by the reduced mass the stretch of a bond to one of its atoms is too low, by up to about half where that atom is much the lighter. The layer is held still too, so the stretch of a heavy atom's bond to one of its light atoms can be several times too low. The layer serves as the surface. Its atoms stay near their places in the lowest arrangement found in which all touch the slab, and none of the slab's moves by over about 1.8 Å. Each energy is taken against that layer alone. Whatever the equation names is added to the whole layer. Whether such a layer would form, or last at a process's temperature, isn't tested here.", "the_layer_alone_in_rev-vdW-DF2": {"copies_by_their_bonds": {"Si to 1 Si": 7, "Si to 3 Mo and 2 Si": 5, "Si to 2 Mo and 2 Si": 4, "Si to 1 Mo": 3, "Si to 2 Mo and 1 Si": 2, "Si to 3 Mo and 1 Si": 2, "Si to 3 Mo and 3 Si": 1}, "contacts_of_bonding_length_between_copies": {"Si–Si": 40}}, "known_errors": ["Against 9 binding energies of H, O and small molecules on Ru, Rh and Ir, derived from measurements, the mean absolute error was 0.33 eV (29% of the mean size) in rev-vdW-DF2, 0.49 (43%) in r²SCAN+rVV10, 0.33 (29%) in optB88-vdW and 0.29 (25%) in RPBE. In rev-vdW-DF2, all of them were too strong. RPBE's error is mostly that of NH₃ and two alkanes, which it binds too weakly or not at all. In rev-vdW-DF2, 7 differences between them of over 0.2 eV (0.61 on average) were 25% off, and 100% had the right sign. So rev-vdW-DF2 missed our pass mark (0.2 eV and 25%, with differences under 50% off and 85% right in sign). Trends between faces are barely tested. No measured case had a halogen, a precursor or a large ligand, or was on Mo or a compound.", "In all 26 whole reactions that were checked against tabulated enthalpies (of metal halides, carbonyls and RuO₄), all four methods put the way from the gaseous precursor to the film too far uphill, by a mean 1.6 to 1.9 eV a molecule (47% to 57% of the mean size). Their spread doesn't show this error, and how it's shared among the steps is unknown.", "That check is of clean faces. Among spectators only two values were checked, water's binding among O on Ru and CO's barrier to burning among O on Rh (with 0.44 of a layer, against the measured 0.5), and the mean absolute error was 0.18 eV (20% of the mean size) in rev-vdW-DF2, 0.33 (37%) in r²SCAN+rVV10, 0.18 (21%) in optB88-vdW and 0.27 (30%) in RPBE. These are too few for a pass.", "A lower arrangement may exist. A fragment that is no step's reactant has seldom had such a start.", "Of 161 random states and tops on covered faces, a search twice as long from another seed found one lower by over 0.1 eV for 29 (18%), by 1.12 eV at most, and only a higher one for 25. It found one for 1 of the 2 that had none.", "In 14 random cases with no spin in the narrower cells, VASP's r²SCAN+rVV10 gave the saddles' heights over their two ends within 0.008 eV of this program's on average (1.0% of their mean size), and 0.04 eV at worst."], "search": "The learned potential PET-MAD relaxed 112 starts, and then 64 changes to the lowest. Another learned potential relaxed the lowest again, with more starts. DFT relaxed 5 of the proposed structures.", "reaction": "Mo(solid) + 2 HBr(g) → MoBr2* + H2(g)", "its_energy_eV": {"covered": {"rev-vdW-DF2": -2.44, "r²SCAN+rVV10": -2.54, "optB88-vdW": -2.52, "RPBE": -1.58, "range": "0.96 eV, 42% of their mean size (0.10 eV without RPBE)", "signs": "agree"}, "clean": {"rev-vdW-DF2": -2.47, "r²SCAN+rVV10": -2.55, "optB88-vdW": -2.59, "RPBE": -1.66}}, "rise_from_the_clean_face_eV": {"rev-vdW-DF2": 0.04, "r²SCAN+rVV10": 0.01, "optB88-vdW": 0.06, "RPBE": 0.08, "range": "0.07 eV, of values near zero (0.05 eV without RPBE)", "signs": "too near zero to tell"}, "in_rev-vdW-DF2": {"bonded": "Mo to 1 Mo and 6 Si; Br to 1 Si", "bonded_on_the_clean_face": "Mo to 5 Mo and 2 Si; Br to 1 Mo (×2)", "bonds_to_the_slab_Å": {"Mo1–Si(l)": [2.42, 2.44, 2.54, 2.67, 2.87], "Mo1–Si(s)": [2.58], "Mo1–Mo(s)": [3.31], "Br2–Si(l)": [2.44]}, "own_bonds_Å": {"Mo1–Br2": 2.77, "Mo1–Br3": 2.58}, "bader_charge_e": -0.54, "bader_charges_e": {"Mo1": 0.47, "Br2": -0.51, "Br3": -0.5}, "work_function_eV": {"the_layer_alone": 4.65, "with_it": 4.98}, "structure_Å": "Mo1 0.00 0.00 2.29; Br2 0.60 -1.35 4.63; Br3 -1.32 1.54 3.88; Mo(s) 0.55 -1.51 -0.60; Si(s) -1.02 0.40 -0.05; Si(l) 1.63 -1.93 2.49; Si(l) 0.13 2.27 0.90; Si(l) -2.77 -0.20 1.57; Si(l) -1.16 -2.01 1.56; Si(l) 1.90 0.12 0.80"}, "doubts": ["Some of these results are doubtful; see the notes after them."], "notes_on_the_results": {"doubts": ["MoBr2* moves an atom of the slab or the layer by 0.99 Å, so it doesn't simply lie on the face as that was cut."]}, "run_times": ["a search for a fragment's layers with the learned potential PET-MAD (104 atoms): 2,033 s on 16 vCPUs (AMD EPYC).", "anneals by molecular dynamics, and relaxations with a learned potential, and not DFT (96 atoms): 96 s on one shared H100.", "relaxations with a learned potential, and not DFT, 2 runs (96 to 99 atoms): 3 to 25 s each on one shared H100.", "rev-vdW-DF2 relaxation of a slab in our DFT code, 10 runs (96 to 99 atoms): 106 to 289 s each on 16 vCPUs (AMD EPYC, Intel Xeon).", "rev-vdW-DF2 single point on a slab in our DFT code, with a search for lower electronic states, 5 runs (96 to 99 atoms): 51 to 782 s each on 16 vCPUs (AMD EPYC, Intel Xeon).", "a search for a fragment's poses with the learned potential PET-MAD (99 atoms): 749 s on 16 vCPUs (Intel Xeon).", "r²SCAN+rVV10 single point on a slab in our DFT code, with a search for lower electronic states, 2 runs (96 to 99 atoms): 192 to 280 s each on 16 vCPUs (AMD EPYC).", "optB88-vdW single point on a slab in our DFT code, with a search for lower electronic states, 2 runs (96 to 99 atoms): 53 to 88 s each on 16 vCPUs (AMD EPYC).", "RPBE single point on a slab in our DFT code, with a search for lower electronic states, 2 runs (96 to 99 atoms): 63 to 167 s each on 16 vCPUs (Intel Xeon).", "rev-vdW-DF2 force constants of an adsorbate by finite differences in our DFT code (99 atoms): 374 s on 16 vCPUs (AMD EPYC)."]}